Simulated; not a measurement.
{"formula": "InTaO4", "space_group": "C2/m", "property": "lattice thermal conductivity", "of": {"temperature_K": 300}, "method": {"name": "the phonons' Boltzmann equation with three-phonon, four-phonon and isotope scattering, and wave-like tunnelling between branches, on forces from r²SCAN", "program": "The DFT code, phono3py 4.13 and FourPhonon 1.3, with our own scripts for the force constants", "known_error": "In our test of r²SCAN near 300 K on 44 crystals that are bonded in three dimensions, it lay typically 13% above single crystals' measured values and 50% above polycrystals', and one in ten was off by a factor of 2."}, "notes": ["The crystal is taken as perfectly ordered, and any mixing of its elements on one kind of site, as in a solid solution, would usually lower the conductivity, and greatly if their masses differ widely.", "The conductivity is a mean over directions, for the perfect lattice as it is at 0 K, whether or not that survives to this temperature.", "The force constants were fitted to the forces in 118 randomly displaced supercells, with Born charges found by perturbation theory with r²SCAN.", "The strongest bonds set the cubic forces' share, which says little of a loosely held atom.", "The carriers' medians are weighted by the heat that each mode carries, and that of the free path needn't be the product of the other two. These medians follow whichever modes still carry the heat, so more scattering can raise them.", "The carriers' speed along a direction is only its part that way, and the figures that name no direction are of the mean.", "Branches are counted from the lowest at each wavevector.", "The phonons' mesh has 910 wavevectors, and a listed mode's share of the heat is that of all its equivalent wavevectors together. The modes nearest Γ also stand for the longer waves that the mesh misses, so their shares, and those of the lowest frequencies, depend on the mesh.", "Tunnelling between branches is in the conductivity, and is left out of the shares of the heat and of the medians.", "The grains' walls are taken to scatter every phonon. The values by axis within one grain have the bulk crystal's tunnelling.", "Wavevectors q are in the reciprocal axes of the conventional cell.", "The values leave out spin–orbit coupling.", "The remaining notes are on the crystal's structure and ground state.", "In a wide-gap oxide of Ti, V, Nb, Ta, Mo or W, the gap in r²SCAN is typically 0 to 15% below the measured edge of absorption, by our tests."], "caution": "The crystal's structure or ground state is in some doubt; see the notes after the results.", "values": {"conductivity_W_per_m_K": 6.9, "conductivity_by_axis_W_per_m_K": {"a": 5.8, "b": 9.9, "c": 4.8}, "principal_conductivities_W_per_m_K": [4.7, 6.1, 9.9], "isotopically_pure_conductivity_W_per_m_K": 6.9, "conductivity_in_100_nm_grains_W_per_m_K": 4.5, "conductivity_by_axis_within_one_100_nm_grain_W_per_m_K": {"a": 3.2, "b": 7.1, "c": 2.9}, "frequency_below_which_heat_is_carried_in_100_nm_grains_cm-1": {"50%": 79, "90%": 305}, "percent_of_heat_by_the_lowest_three_branches_in_100_nm_grains": 57, "lattice_thermal_diffusivity_mm2_per_s": 3.1, "isochoric_heat_capacity_MJ_per_m3_K": 2.23, "heat_carriers": {"median_free_path_nm": 43, "median_speed_km_per_s": 2.6, "median_lifetime_ps": 12, "percent_of_heat_capacity_that_carries_half_the_heat": 1.1}, "heat_carriers_along_the_best_direction": {"median_speed_km_per_s": 2.3, "median_lifetime_ps": 8.5, "percent_of_heat_capacity_that_carries_half_the_heat": 1.3}, "heat_carriers_along_the_worst_direction": {"median_speed_km_per_s": 1.9, "median_lifetime_ps": 14, "percent_of_heat_capacity_that_carries_half_the_heat": 0.34}, "frequency_below_which_heat_is_carried_cm-1": {"50%": 55, "90%": 212}, "percent_of_heat_by_frequency_cm-1": {"0 to 50": 44, "50 to 100": 31, "100 to 150": 11, "150 to 200": 3, "200 to 250": 3, "250 to 300": 2, "300 to 350": 1, "350 to 400": 1, "over 400": 4}, "percent_of_heat_by_branch": {"1": 30, "2": 25, "3": 16, "4": 6, "5": 4, "6": 3, "7 to 36": 17}, "modes_that_carry_the_most_heat": [{"branch": 1, "at": "q = (1/5, 0, 0)", "equivalent_wavevectors": 2, "frequency_cm-1": 14, "speed_km_per_s": 2.5, "lifetime_ps": 570, "percent_of_heat": 4.3}, {"branch": 2, "at": "q = (0, 1/13, 0)", "equivalent_wavevectors": 2, "frequency_cm-1": 17, "speed_km_per_s": 2.6, "lifetime_ps": 270, "percent_of_heat": 3.0}, {"branch": 1, "at": "q = (0, 1/13, 1/7)", "equivalent_wavevectors": 4, "frequency_cm-1": 22, "speed_km_per_s": 2.5, "lifetime_ps": 140, "percent_of_heat": 2.2}, {"branch": 2, "at": "q = (0, 0, 1/7)", "equivalent_wavevectors": 2, "frequency_cm-1": 14, "speed_km_per_s": 2.0, "lifetime_ps": 330, "percent_of_heat": 2.1}, {"branch": 2, "at": "q = (1/5, 0, 0)", "equivalent_wavevectors": 2, "frequency_cm-1": 15, "speed_km_per_s": 3.4, "lifetime_ps": 150, "percent_of_heat": 2.1}, {"branch": 1, "at": "q = (1/5, 1/13, 0)", "equivalent_wavevectors": 4, "frequency_cm-1": 20, "speed_km_per_s": 2.9, "lifetime_ps": 74, "percent_of_heat": 1.6}, {"branch": 3, "at": "q = (1/5, 1/13, 0)", "equivalent_wavevectors": 4, "frequency_cm-1": 51, "speed_km_per_s": 5.9, "lifetime_ps": 17, "percent_of_heat": 1.5}, {"branch": 3, "at": "q = (1/5, 0, 0)", "equivalent_wavevectors": 2, "frequency_cm-1": 30, "speed_km_per_s": 5.7, "lifetime_ps": 35, "percent_of_heat": 1.3}], "heat_capacity_weighted_anharmonic_linewidth_percent_of_frequency": 2.2, "cubic_forces_at_classical_thermal_displacements_percent_of_harmonic": 14, "four_phonon_percent_of_heat_carrying_phonons_scattering": 7, "tunnelling_percent_of_conductivity": 5}, "structure": {"cell": {"a": 13.255, "b": 3.889, "c": 6.949, "beta": 107.44}, "sites": [["In", "4i", 0.1928, 0, 0.2952], ["Ta", "4i", 0.0994, 0, 0.7135], ["O", "4i", 0.0509, 0, 0.3726], ["O", "4i", 0.1311, 0, 0.9861], ["O", "4i", 0.2465, 0, 0.6477], ["O", "4i", 0.3739, 0, 0.3069]], "relaxed_in": "r²SCAN", "starting_structure": "a calculated one from the Alexandria database"}, "ground_state": {"method": "r²SCAN", "program": "dft", "energy_above_hull_meV_per_atom": 55, "magnetic_order": "none"}, "notes_on_the_results": {"notes": ["The direction of the lowest principal value lies 10° from c.", "The conductivity would be 7% higher without four-phonon scattering, and 1% lower in the relaxation-time approximation.", "Our own correction for the longest sound waves, which phono3py's mesh samples poorly, gives 11% of the conductivity.", "Tunnelling isn't calculated again for the mean values without four-phonon scattering, with one isotope of each element and in grains, but is held at 0.35 W/(m K).", "By the fitted force constants, the lowest optical mode at Γ is 71 cm⁻¹, moving the atoms mostly along b, with 85% of its kinetic energy on Ta; and the lowest mode of the waves that double the cell, at q = (0, 0, 1/2), is 33 cm⁻¹, moving the atoms mostly along b, with 56% of its kinetic energy on Ta, 29% on In and 15% on O. Under 40 cm⁻¹ the fit can be off by tens of cm⁻¹, and can hide a weak instability.", "A separate calculation of its harmonic spectrum, by frozen waves, found no imaginary mode at its own wavevectors.", "The remaining notes are on the crystal's structure and ground state.", "The crystal lies 55 meV per atom above another structure of this formula, a measured one (COD 4329321) in space group P2/c."]}, "run_times": {"this_property": ["Drawing of randomly displaced supercells: 2 s on 4 vCPUs (Intel Xeon).", "r²SCAN single point, 100 runs: from 11 s (36 atoms, 4 k-points) to 38 s (60 atoms, 4 k-points) on 4 vCPUs (AMD EPYC), summing to 36 min.", "r²SCAN single point, 22 runs (60 atoms): from 11 s (2×2×2 k-mesh) to 22 s (12 k-points) on 16 vCPUs (AMD EPYC), summing to 5.2 min.", "r²SCAN DFPT permittivity and Born charges with their ground state (12 atoms, 72 k-points, further k-points of its own for the field's response): 10 s on 16 vCPUs (AMD EPYC).", "phono3py and FourPhonon, phonon Boltzmann transport with three-phonon scattering and randomly sampled four-phonon processes, after a fit of force constants to given forces (12 atoms, 910 three-phonon q-points): 6.7 min on 16 vCPUs (AMD EPYC).", "Together these used 5.6 vCPU-hours."]}}